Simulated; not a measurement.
{"formula": "BaCaInN", "space_group": "Cmcm", "property": "orbital make-up of the electronic states", "method": {"name": "r²SCAN+rVV10, with Löwdin's projections of the states", "program": "our DFT code", "known_error": "In our tests on 61 crystals, our DFT code and VASP agreed within 0.05 eV on a centre and 1 point on a share nine times in ten, but another choice of orbitals often changes a share by 10 to 60% of itself, and typically moves a centre by 0.1 eV, or by 0.3 for an early metal's d and 0.7 for a metal's p."}, "notes": ["Our DFT code projects the states on free atoms' orbitals, made orthogonal by Löwdin's method, and our own script averages over energy, so counts and shares are approximate.", "A shell's centre is the mean energy of the middle 80% of its filled states, over all its element's atoms, and its marks are the means around their 10% and 90% points. Its count includes its share of the bonds, so a formally empty shell has one too.", "What a shell has below the lowest energy that is counted, as in the 2s bands of N, O and F, is left out, so its count can be short.", "Energies are from the Fermi level, and states are counted down to −12 eV, or −17 for Ba 5p and In 5s. A shell may have gaps between its marks, so its centre is a mean and needn't be a level. Weight in a distant band can pull a mark far out, and the centre too.", "Densities of states are of both spins, and are converged to about 5%, except beside narrow peaks and in dips. Those at the Fermi level are averaged over about 0.1 eV, so beside a steep edge they take in its tail.", "The rest of the states lies in shells that aren't named, such as most elements' outer s, or in no orbital, as between the atoms. Most metals' empty p shells aren't projected on, so their neighbours' counts and shares take in part of that weight.", "The empty d shells of Ba and Ca are projected on for the shares, and not for the counts.", "The d shells of Ba and Ca are wide enough to take in part of the neighbours' states, so their weight at the Fermi level can be too high.", "These states are calculated without spin–orbit coupling, which would split Ba 5p and In 5p."], "structure": {"cell": {"a": 3.719, "b": 23.007, "c": 4.947}, "sites": [["Ba", "4c", 0, 0.1232, 0.25], ["Ca", "4c", 0, 0.2734, 0.25], ["In", "4c", 0, 0.4672, 0.25], ["N", "4c", 0, 0.7068, 0.25]], "relaxed_in": "r²SCAN+rVV10", "starting_structure": "a calculated one, made by putting other elements into a structure from the Materials Project or the Crystallography Open Database and relaxing it with the learned potential PET-OMat"}, "values": {"filled_shells": {"Ba 5p": {"electrons_per_atom": 5.9, "centre_eV": -12.99, "lower_mark_eV": -13.9, "upper_mark_eV": -11.6}, "In 5s": {"electrons_per_atom": 1.4, "centre_eV": -4.95, "lower_mark_eV": -6.8, "upper_mark_eV": -2.3}, "In 5p": {"electrons_per_atom": 2.2, "centre_eV": -1.36, "lower_mark_eV": -4.9, "upper_mark_eV": -0.2}, "N 2p": {"electrons_per_atom": 4.8, "centre_eV": -1.16, "lower_mark_eV": -2.0, "upper_mark_eV": -0.7}}, "states_at_the_fermi_level_per_eV_per_atom": 0.33, "mean_states_per_eV_per_atom_in_ranges_from_the_fermi_level": {"−1.5 to 0 eV": 1.02, "−0.3 to 0 eV": 0.53, "0 to 0.3 eV": 0.22, "0 to 1.5 eV": 0.19}, "shares_at_the_fermi_level_percent": {"In 5p": 58, "Ba 5d": 19, "N 2p": 13, "Ca 3d": 4, "In 5s": 1, "the rest": 5}, "states_at_the_fermi_level_per_eV_per_atom_of_its_element": {"Ba 5d": 0.25, "Ca 3d": 0.051, "In 5s": 0.014, "In 5p": 0.78, "N 2p": 0.17}}, "ground_state": {"method": "r²SCAN+rVV10", "program": "our DFT code", "energy_above_hull_meV_per_atom": 50, "magnetic_order": "none"}, "repeats": [{"of": "the analysis of the shells", "report": ["Our own script projected VASP's r²SCAN+rVV10 states of our DFT code's structure on free atoms' orbitals, made orthogonal by Löwdin's method, so counts and shares are approximate.", "Filled states per atom, of the shells that this analysis covers, with their centre, and in brackets their mean energies around the 10% and the 90% mark: Ba 5p, 5.9 electrons at −12.98 eV (−13.86 to −11.62); In 5s, 1.3 electrons at −4.96 eV (−6.81 to −2.29); In 5p, 2.2 electrons at −1.37 eV (−4.97 to −0.16); N 2p, 4.8 electrons at −1.16 eV (−2.01 to −0.70).", "Energies are from the Fermi level, and states are counted down to −12 eV, or −17 for Ba 5p and In 5s. A shell may have gaps between its marks, and a little weight in a distant band can pull either one far out."]}, {"of": "the analysis of the Fermi level", "report": ["Our own script projected VASP's r²SCAN+rVV10 states of our DFT code's structure on free atoms' orbitals, made orthogonal by Löwdin's method, so counts and shares are approximate.", "States at the Fermi level, per eV and per atom of each element: Ba 5d 0.255, Ca 3d 0.051, In 5s 0.014, In 5p 0.777 and N 2p 0.169. So the states there are 19% Ba 5d, 4% Ca 3d, 1% In 5s, 58% In 5p, 13% N 2p and 5% in other orbitals. The d shells of Ba and Ca are wide enough to take in part of their neighbours' states, so their shares can be too high.", "All the states, of both spins, per eV and atom: 0.334 at the Fermi level. Below it they average 0.532 over 0.3 eV and 1.020 over 1.5 eV, and above it 0.218 and 0.187.", "Within 1.5 eV of the Fermi level, and averaged over about 0.1 eV, that density is highest (2.53) at −0.95 eV, and stays above half of that from −1.18 to −0.83 eV. It is lowest (0.14) at +1.10 eV."]}], "notes_on_the_results": {"notes": ["Within 1.5 eV of the Fermi level the density of states, per eV and atom and averaged over about 0.1 eV, is highest (2.57) at −0.95 eV. It stays above half of that from −1.18 to −0.83 eV. Within 1.5 eV of the Fermi level it is lowest (0.14) at +1.10 eV."]}, "run_times": {"this_property": ["Our DFT code, r²SCAN+rVV10 single point with density of states, 2 runs (8 atoms, 700 k-points, 4,212-point k-mesh for the density of states): 45 to 52 s each on 16 vCPUs (AMD EPYC).", "Of these, the runs added for the analysis of the shells (methods run: r²SCAN+rVV10) used 12 vCPU-minutes.", "Of these, the runs added for the analysis of the Fermi level (methods run: r²SCAN+rVV10) used 14 vCPU-minutes.", "A calculation may also rest on runs that weren't added for it."]}}